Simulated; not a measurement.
{"formula": "KSrBr3", "space_group": "R-3", "property": "relaxed structure and formation energy", "method": {"name": "r²SCAN+rVV10", "program": "dft"}, "notes": ["A learned potential took the relaxation's first steps, and DFT finished it. No distortion of lower symmetry was looked for, except any that an order of spins or orbitals brings, so the crystal may be unstable against one.", "The hull is built from a list of measured and predicted phases of these elements, in the same method. Most of those were relaxed by a learned potential and then loosely by DFT, which in a few left the potential's cell as it was.", "The formation energy is relative to bcc K, fcc Sr (ferromagnetic in r²SCAN+rVV10, unlike the real metal; the moments lower that metal by about 8 meV per Sr atom) and solid Br₂.", "The gap of a halide in r²SCAN+rVV10 is typically 25 to 35% too narrow, by our tests."], "values": {"formation_energy_eV_per_atom": -2.216, "energy_above_hull_meV_per_atom": 47, "cohesive_energy_eV_per_atom": 3.68, "band_gap_eV": 5.18, "gap_is_direct": true, "least_direct_gap_eV": 5.18, "density_g_per_cm3": 3.19, "volume_Å3_per_atom": 38.17, "magnetic_order": "none", "dimensions_of_bonding": 3, "is_polar": false, "nearest_neighbours_Å": {"Sr–Br": 3.02, "K–Br": 3.21}, "neighbours": {"K": "6 Br (3 at 3.21 and 3 at 3.32 Å) [KBr₆ octahedron, angles 76 to 106°]", "Sr": "6 Br (3 at 3.02 and 3 at 3.07 Å) [SrBr₆ octahedron, angles 82 to 98°]", "Br": "2 Sr at 3.02 and 3.07 Å and 2 K at 3.21 and 3.32 Å"}, "lowest_mixture_of_other_formulas": [{"formula": "KSr2Br5", "space_group": "P2_1/c", "share_of_atoms": 0.8, "formation_energy_eV_per_atom": -2.334, "structure_is_from": "the Materials Project"}, {"formula": "KBr", "space_group": "Fm-3m", "share_of_atoms": 0.2, "formation_energy_eV_per_atom": -1.979, "structure_is_from": "the Materials Project"}], "energy_above_that_mixture_meV_per_atom": 47}, "structure": {"cell": {"a": 7.912, "c": 21.124}, "sites": [["K", "6c", 0, 0, 0.1412], ["Sr", "6c", 0, 0, 0.3447], ["Br", "18f", 0.0219, 0.3834, 0.9186]], "relaxed_in": "r²SCAN+rVV10", "before_relaxation": {"source": "a calculated one, made by putting other elements into a structure from the Materials Project or the Crystallography Open Database and relaxing it with the learned potential PET-OMat", "space_group": "R-3", "cell": {"a": 7.975, "c": 22.353}, "sites": [["K", "6c", 0, 0, 0.1448], ["Sr", "6c", 0, 0, 0.3438], ["Br", "18f", 0.0221, 0.3815, 0.9218]]}}, "notes_on_the_results": {"notes": ["Through its 6 Br, Sr shares edges with 3 Sr. That count leaves out K.", "Another structure of this formula, one built by analogy with a form of KCaBr₃, in space group Cmcm, lies 24 meV per atom below the crystal. That structure has a formation energy of −2.239 eV per atom and 34.9 Å³ per atom, and is listed with 10 atoms in its primitive cell. On its own mesh of k-points, that structure's gap is 5.0 eV in r²SCAN+rVV10.", "No moments survive from a start with parallel spins.", "The band gap is direct, at Γ."], "on_the_method": {"known_error": "On compounds with a large volume per atom in our tests, it missed measured formation enthalpies by 0.06 eV per atom and volumes by 1.7% on average. Its competing phases and elements may have used any of our builds. Put on one zero, their energies agreed within 0.13 meV per atom in nine of ten, but about one magnetic run in fifty ended in another state."}}, "run_times": {"relaxation_and_ground_state": ["The learned potential PET-MAD, first guess at the structure, which DFT may not use (10 atoms): 13 s on 4 vCPUs (AMD EPYC).", "r²SCAN+rVV10 single point (10 atoms, 3×3×3 k-mesh, spin-polarised): 13 s on 4 vCPUs (Intel Xeon).", "r²SCAN+rVV10 relaxation (10 atoms, 3×3×3 k-mesh, 5 steps): 19 s on 4 vCPUs (Intel Xeon).", "r²SCAN+rVV10 relaxation (10 atoms, 100 k-points, 2 steps): 6 s on 16 vCPUs (AMD EPYC).", "r²SCAN+rVV10 single point with band energies (10 atoms, 3×3×3 k-mesh, bands at 52 k-points): 6 s on 16 vCPUs (Intel Xeon).", "r²SCAN+rVV10 single point with band energies (10 atoms, 3×3×3 k-mesh, bands at 4 k-points): 7 s on 4 vCPUs (Intel Xeon).", "Together these used 6.7 vCPU-minutes."]}}